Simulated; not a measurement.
{"formula": "MgSiO3", "space_group": "C2/c", "property": "point defect", "of": {"defect": "Al on Mg's site", "site": ["Mg", "4e", 0, 0.0958, 0.25]}, "method": {"name": "r²SCAN supercell at one k-point, searched from several starting structures in PBEsol, corrected for its size, and set against HSE06's band edges", "program": "VASP 6.6.1, with our DFT code for the band edges and the permittivity, and pydefect 0.10.1 for the correction", "known_error": "Twenty donors' levels were 0.15 eV from measured ones on average, but the seven deeper than 0.1 eV were 0.4 off and the worst 1.4; formation energies were 0.5 eV off for Schottky and Frenkel pairs, nearly all in halides, and a like calculation of neutral oxygen vacancies was 0.8 eV off."}, "notes": ["Charges from +1 to −1 were calculated, in a supercell of 80 atoms whose images lie 9.6 Å apart. There, at one mean-value k-point, away from Γ, VASP relaxed twelve defect structures with PBEsol, and then, with r²SCAN, the best at each charge that the defect held. A relaxation stops, often at its first step in the second functional, once it is predicted to gain under 4 meV more in the first or 8 meV in the second, and that gain is counted. One that runs out of steps may have up to 50 meV left. The size correction (after Kumagai and Oba) uses a static permittivity of 6.1 to 8.3 by axis. Of two sites it is on the one that is lowest at a charge of +1, by 0.59 eV in PBEsol. Its other charges were started only there, and on another site its levels may differ.", "The remaining notes are on the crystal's structure and ground state.", "A real form can lie above another if it is made at high pressure or temperature. DFT can also misrank two forms, as r²SCAN puts rutile above anatase, and hcp Co above bcc.", "The gap in r²SCAN is typically 20 to 30% too narrow, by our tests."], "caution": "Some of these results are doubtful; see the notes after them.", "structure": {"cell": {"a": 9.39, "b": 8.818, "c": 4.993, "beta": 102.45}, "sites": [["Mg", "4e", 0, 0.0958, 0.25], ["Mg", "4e", 0, 0.7286, 0.25], ["Si", "8f", 0.2017, 0.4095, 0.2853], ["O", "8f", 0.1211, 0.2656, 0.1322], ["O", "8f", 0.1218, 0.0916, 0.6408], ["O", "8f", 0.1469, 0.4419, 0.5785]], "relaxed_in": "r²SCAN", "starting_structure": "a calculated one from the Materials Project"}, "values": {"host_band_gap_eV": 6.64, "stable_charges": null, "transition_levels": [{"charges": "+1/0", "above_valence_band_eV": null, "below_conduction_band_eV": null}], "formation_energy_with_fermi_level_at_valence_band_top_eV": {"+1": -3.65, "0": null}, "formation_energy_with_fermi_level_in_mid_gap_eV": -0.33, "growth_for_these_energies": {"favours_the_defect": "most", "chemical_potentials_from_elements_at_0_K_eV": {"Al": -1.52, "Mg": -1.71}, "in_equilibrium_with": ["elemental Si", "solid SiO₂ from the Materials Project", "solid Mg₂SiO₄ from the Materials Project", "solid Mg₂Al₄Si₅O₁₈ from the Materials Project"]}}, "ground_state": {"method": "r²SCAN", "program": "our DFT code", "energy_above_hull_meV_per_atom": 9, "magnetic_order": "none"}, "notes_on_the_results": {"notes": ["Aligned by the mean electrostatic potential, HSE06's valence-band top lies 0.88 eV below r²SCAN's, and its conduction-band bottom 0.20 eV above r²SCAN's, whose gap is 5.55 eV with the supercell's settings. Unless it is said below, a deep level stays put while those edges move, so its depth changes by that edge's shift.", "The level (+1/0) isn't settled: at a charge of 0, the search for a trapped electron found only one that has at most a quarter of its orbital on any one atom, and whose depth this method can't give. Whatever that state's energy, the charges +1 and −1 cross 5.71 eV above the valence-band top and 0.93 eV below the conduction-band bottom, so the donor level is at least that deep.", "At a charge of +1, it has 6 O at 1.91 to 2.02 Å, where Mg had 6 O at 2.04 to 2.15 Å. At a charge of −1, it has 6 O at 1.88 to 2.11 Å, where Mg had 6 O at 2.04 to 2.15 Å, and one Si atom has moved 0.9 Å towards the defect's site.", "These energies put the crystal 2 meV per atom above its competing phases of other formulas, which is within the functional's error, so it is taken as level with them, which narrows the chemical potentials' range or fixes them.", "At a charge of −1 the extra electrons spread widely from each of the search's usual starting structures that settled in PBEsol, whose conduction band lies too low. So four distorted starting structures were relaxed again at a k-point where that band lies 0.73 eV higher. The lowest structure that kept those electrons localised was relaxed in r²SCAN at the usual k-point, and kept them there too.", "These further numbers aren't settled. A state at a charge of 0 isn't counted, since a carrier might trap itself more deeply. If it is counted, then by r²SCAN's own states, at +1, 0 and −1, the metastable (+1/0) lies 0.17 eV below the conduction-band bottom. At a charge of 0 the search for a trapped electron found one that is bound by 0.95 eV, but only 15% of it lies on its leading atom. The distortion that traps the electron costs 3.16 eV, so that its light would peak at 2.53 eV.", "Whether a charge more negative than 0 is stable isn't known, since that turns on an energy that this method can't give.", "These numbers aren't settled, and are only for information. The charges that came out stable are +1 and −1. With the Fermi level at the valence-band top, the formation energy came out at 2.88 eV or less at a charge of 0 and 7.76 eV at −1. A bound isn't a run's energy, but that of the next charge with a weakly bound carrier added. Counted from the valence-band top, the runs put the level (+1/−1) at 5.71 eV.", "O₂ is taken as no richer than at 1000 K and 1 bar, and all else is at 0 K. With the Fermi level less than 3.65 eV above the valence-band top its energy is below zero, so it would form until it had pushed the Fermi level back.", "Only the nearest neighbours are listed, so longer bonds may be left out. HSE06 often makes so wide a gap too narrow, by a few tenths of an eV or, in the widest, by over 2 eV, so levels may lie further from one edge or both than is given, and one just inside the true gap may be missed. The edges' error also passes into the formation energies of charged states, and of those with a shallow or localised carrier.", "The remaining notes are on the crystal's structure and ground state.", "The crystal lies 9 meV per atom above another structure of this formula, a measured one (COD 1548551) in space group P2_1/c."]}, "run_times": {"this_property": ["Our DFT code, r²SCAN single point (20 atoms, 48 k-points): 9 s on 4 vCPUs (AMD EPYC).", "Our DFT code, HSE06 single point with band energies (20 atoms, 36 k-points, bands at 1 k-point): 38 s on 16 vCPUs (AMD EPYC).", "Our DFT code, r²SCAN single point with band energies (20 atoms, 90 k-points, bands at 4 k-points): 12 s on 4 vCPUs (AMD EPYC).", "Our DFT code, r²SCAN DFPT Γ-point phonons, permittivity and Born charges with their ground state (20 atoms, 48 k-points, further k-points of its own for the field's response): 43 s on 16 vCPUs (AMD EPYC).", "pydefect, finite-size charge corrections, 18 runs: 2 to 4 s each on 4 vCPUs (AMD EPYC), summing to 58 s.", "Its runs, timed or not, include those on the perfect crystal, and any on an element, but not those behind its hull of competing phases."]}}